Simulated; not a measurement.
{"formula": "SnWO4", "space_group": "P2_1/c", "property": "Mössbauer parameters", "of": {"nucleus": "119Sn"}, "method": {"name": "r²SCAN", "program": "dft", "known_error": "In our tests its isomer shifts missed 27 measured ones by 0.12 mm/s on average, and its splittings were typically a quarter off, and too large for tin(II)."}, "notes": ["The parameters are for atoms at rest. Velocities are for the γ ray of 23.87 keV. The splitting has the sign of eQVzz, for the excited level's tabulated quadrupole moment Q of −132 mb (Stone, IAEA, INDC(NDS)-0833, 2021).", "The isomer shift is against CaSnO₃ or SnO₂, from the density at the nucleus by a straight line that is fitted to the measured shifts of 27 sites. How well it ranks similar crystals hasn't been tested.", "Spin–orbit coupling is left out, which can move the gradients at and beside Sn and W. In our tests it moved some heavy elements' by next to nothing, and Bi's in Bi₂Se₃ by over half.", "The remaining notes are on the crystal's structure and ground state.", "The gap in r²SCAN is typically 20 to 30% too narrow, by our tests."], "values": {"sites": {"Sn": {"isomer_shift_mm_per_s": 3.75, "quadrupole_splitting_mm_per_s": 1.36, "Vzz_1e21_V_per_m2": -16.4, "asymmetry": 0.12, "Vzz_axis": "at 23° to its shortest bond (to O)"}}}, "structure": {"cell": {"a": 5.467, "b": 4.932, "c": 13.456, "beta": 104.78}, "sites": [["Sn", "4e", 0.1793, 0.2396, 0.1568], ["W", "4e", 0.3775, 0.2427, 0.9253], ["O", "4e", 0.0769, 0.1072, 0.371], ["O", "4e", 0.2753, 0.5471, 0.4927], ["O", "4e", 0.4032, 0.0558, 0.5701], ["O", "4e", 0.4225, 0.0958, 0.8082]], "relaxed_in": "r²SCAN", "starting_structure": "a guess, made by putting other elements into another crystal's structure, and relaxing or resizing it with learned potentials"}, "ground_state": {"method": "r²SCAN", "program": "dft", "energy_above_hull_meV_per_atom": 26, "magnetic_order": "none"}, "notes_on_the_results": {"notes": ["By Löwdin's projections, Sn's valence shell holds 1.80 s and 1.19 p electrons, of which the p orbital along the axis of Vzz holds 0.49 electrons, and the two across it 0.35 each on average. These counts move charge from anions to cations, so they compare only between sites with like neighbours, and to about 0.03 electron. In our tests an imbalance of under 0.2 electron followed the gradient poorly. In a few test crystals an s electron was worth about +3.6 mm/s of shift, and a p electron −0.4.", "The remaining notes are on the crystal's structure and ground state.", "Another structure of this formula, a measured one (COD 9007595) in space group Pnna, lies 24 meV per atom below the crystal."]}, "run_times": {"this_property": ["r²SCAN single point with electric field gradients (24 atoms, 120 k-points): 13 s on 16 vCPUs (AMD EPYC).", "r²SCAN single point (24 atoms, 120 k-points): 24 s on 16 vCPUs (AMD EPYC).", "Together these used 9.9 vCPU-minutes."]}}